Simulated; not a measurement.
{"material": "amorphous Al₆₂Zr₂₄Mg₁₄ oxide", "nominal_atomic_percent": {"Al": 24.31, "Mg": 5.49, "O": 60.78, "Zr": 9.41}, "how_its_cells_were_made": "The learned potential PET-MAD-S 1.6 cooled 6 melts of about 99 atoms (starting temperature 3400 to 4400 K) at 74 to 96 K/ps, with its pressure corrected to DFT's, to 45% of their starting temperature, and then to 300 K in a few ps. VASP, in r²SCAN+rVV10 without spin, then relaxed each glass's atoms and volume at 0 K. Springs kept the hot anions from pairing. So fast a quench leaves more disorder than a real glass has, and the composition may really crystallise or unmix.", "cell": "Number 5 of 6. One cell's values scatter about the glass's.", "atoms_in_the_cell": {"Al": 24, "Mg": 5, "O": 61, "Zr": 10}, "structure": {"method": "A learned potential's quench, last relaxed in r²SCAN+rVV10 by our DFT code.", "cubic_cell_side_angstrom": 10.384, "positions_angstrom": {"Al": [[7.9, 0.34, 2.96], [8.65, 1.68, 5.46], [9.12, 1.09, 0.35], [0.24, 2.94, 7.36], [6.54, 6.79, 5.37], [9.77, 5.84, 4.02], [4.92, 0.15, 8.19], [6.35, 10.08, 5.39], [3.84, 8.12, 7.15], [3.36, 10.17, 5.13], [0.07, 3.27, 2.43], [2.47, 1.91, 9.4], [7.58, 4.43, 4.21], [1.16, 6.26, 1.38], [6.0, 3.44, 6.36], [7.7, 3.06, 8.95], [4.84, 3.07, 8.84], [8.06, 0.07, 7.9], [4.36, 5.58, 6.54], [6.12, 1.54, 0.63], [0.67, 0.65, 4.0], [3.89, 3.42, 1.42], [6.65, 7.99, 2.93], [1.76, 6.67, 8.74]], "Mg": [[3.79, 6.76, 0.86], [5.39, 2.29, 3.65], [4.05, 5.56, 3.47], [8.99, 8.21, 5.44], [1.52, 5.58, 6.24]], "O": [[7.02, 8.53, 4.88], [4.81, 4.36, 7.67], [8.35, 1.31, 9.17], [9.36, 9.28, 7.49], [7.52, 6.81, 1.78], [3.39, 3.63, 3.08], [0.93, 8.09, 1.27], [4.63, 5.02, 1.45], [6.54, 9.7, 8.22], [5.73, 9.1, 1.8], [9.4, 4.17, 3.58], [4.87, 1.9, 1.78], [5.55, 6.76, 10.27], [8.12, 6.15, 4.52], [3.24, 5.11, 5.27], [3.51, 3.23, 10.1], [6.68, 3.97, 2.77], [2.54, 8.96, 6.31], [6.45, 2.54, 7.8], [1.02, 8.29, 8.67], [2.96, 6.53, 7.48], [3.74, 1.0, 3.85], [1.5, 0.5, 8.64], [8.01, 8.24, 9.85], [6.16, 3.07, 10.15], [2.52, 6.55, 2.58], [7.65, 0.48, 6.24], [7.64, 1.05, 1.37], [9.17, 3.62, 8.1], [10.19, 6.74, 2.63], [5.61, 6.79, 3.69], [3.9, 1.62, 8.26], [4.7, 2.71, 5.44], [6.48, 0.64, 3.91], [0.18, 9.41, 4.88], [2.55, 0.9, 0.56], [8.08, 7.02, 6.92], [9.87, 6.42, 10.33], [0.39, 5.78, 8.05], [0.79, 4.53, 1.41], [0.46, 6.75, 5.07], [3.4, 8.9, 3.83], [1.1, 2.33, 3.48], [6.11, 5.03, 5.56], [8.26, 9.03, 2.72], [1.15, 3.05, 8.9], [3.32, 8.75, 0.81], [9.88, 2.54, 0.9], [9.22, 1.11, 3.86], [7.58, 3.06, 5.35], [5.33, 0.34, 10.08], [9.99, 1.46, 6.61], [1.22, 3.65, 6.11], [4.81, 10.14, 6.25], [1.9, 0.87, 5.49], [2.21, 6.14, 10.29], [1.48, 10.09, 2.72], [9.94, 9.96, 0.44], [4.17, 8.94, 8.64], [5.13, 7.19, 6.44], [8.13, 4.43, 10.16]], "Zr": [[10.19, 4.38, 9.9], [6.61, 5.18, 1.06], [0.89, 10.0, 6.96], [2.73, 2.9, 4.83], [1.52, 8.17, 3.47], [5.93, 8.67, 10.05], [3.8, 10.3, 2.09], [1.6, 9.57, 10.38], [9.25, 7.35, 8.39], [9.21, 8.02, 1.19]]}}, "density": {"method": "The volume that VASP's r²SCAN+rVV10 gave after the learned potential's quench.", "known_error": "It was 4% from the measured density (root mean square) in 45 oxide glasses and dense films.", "g_per_cm3": 3.94}, "thermal_conductivity": {"method": "Calculated by the harmonic theory of Allen and Feldman, in r²SCAN+rVV10 without spin, by our plane-wave PAW DFT code. That relaxed the cell's atoms again at its volume, to 0.003 eV/Å, and found its force constants by perturbation theory, at 500 eV and Γ. They were interpolated to 4×4×4 wavevectors, with the long-ranged forces of the Born charges. A mode's diffusivity sums its couplings to the others by the heat flux, and we gave that sum's delta function a Gaussian's standard deviation of 1.4 meV, which is four spacings of the lower half of the modes. The modes have Bose–Einstein statistics, and the structure is frozen at every temperature. Anharmonicity, the long free paths of sound waves, any electrons' heat and a film's interfaces are left out.", "known_error": "It usually reads low, and it failed its check on films. For about 55 bulk oxide glasses at room temperature, it gave a median 0.8 of the measured value, and 0.65 to 1.1 for eight in ten. About a quarter of those were measured as diffusivities, which we multiplied by our own heat capacities. For 19 oxide and nitride films the median was 0.8 too, but that range was 0.5 to 1.6, and it predicted the changes between one laboratory's films no better than assuming none. In–Zn and In–Ga–Zn oxides read 0.45 to 0.75, and no oxide of Hf or Zr could be checked. Other temperatures are nearly unchecked, and the cold values can be much lower still, as Si₃N₄'s was at 100 K.", "at_300_k_w_per_m_k": 1.26, "along_x_y_and_z_at_300_k_w_per_m_k": [1.27, 1.25, 1.27], "by_temperature_w_per_m_k": {"100 K": 0.492, "150 K": 0.777, "200 K": 0.993, "250 K": 1.15, "300 K": 1.26, "400 K": 1.41, "500 K": 1.49, "600 K": 1.53}}, "dielectric_response": {"method": "Perturbation theory in r²SCAN+rVV10 by our DFT code, on a shifted 2×2×2 mesh, with the ions' part from the harmonic modes at Γ. One soft mode can dominate that part in a cell.", "known_error": "These weren't themselves checked against measurements. In 356 oxide cells both constants were a median 2% above those of a method in VASP, whose static constant erred by about 25% against measured oxides. That one was 1.6 to 1.8 times too high for five of nine films with much La or Zr, and only 0.4 to 0.6 of the four highest measured constants, those of Nb₂O₅, SrTa₂O₆, LaLuO₃ and a bismuth borate.", "electronic_dielectric_constant": 3.4, "static_dielectric_constant": 12.9, "mean_born_charges_e": {"Al": 2.83, "Mg": 2.1, "O": -2.05, "Zr": 4.66}}, "run_times": ["r²SCAN+rVV10 relaxation, perturbation theory with a field and Allen–Feldman sums in our DFT code (100 atoms): 360 s on 16 vCPUs (AMD EPYC)."]}